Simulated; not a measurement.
{"formula": "Ca4Mg2Zn3", "space_group": "C2/m", "property": "plasma frequency and Fermi velocity", "method": {"name": "r²SCAN", "program": "The DFT code and BoltzTraP2 26.3.1", "known_error": "In our tests on 28 metals, its plasma frequencies missed the measured ones by 13% in the median and were mostly too high, most of all in the magnets Fe and FeSn, at 1.7 and 2.6 times the measured."}, "notes": ["BoltzTraP2 interpolated the bands from 5330 irreducible k-points. The sums over the Fermi surface are at 300 K, without spin–orbit coupling. The plasma frequency is Drude's, unscreened. All electrons are taken to have one mean free path λ, which isn't calculated. Correlations that make electrons heavier are left out."], "values": {"plasma_frequency_eV": 4.04, "rms_fermi_velocity_1e5_m_per_s": 5.0, "resistivity_times_mean_free_path_1e-16_ohm_m2": 17.4, "lowest_plasma_frequency_eV": 3.51, "highest_plasma_frequency_eV": 4.47, "resistivity_times_mean_free_path_along_best_axis_1e-16_ohm_m2": 14.8, "resistivity_times_mean_free_path_along_worst_axis_1e-16_ohm_m2": 21.7}, "structure": {"cell": {"a": 17.685, "b": 3.67, "c": 7.826, "beta": 106.06}, "sites": [["Ca", "4i", 0.2561, 0, 0.2637], ["Ca", "4i", 0.4361, 0, 0.6452], ["Mg", "4i", 0.389, 0, 0.0342], ["Zn", "2a", 0, 0, 0], ["Zn", "4i", 0.0884, 0, 0.6861]], "relaxed_in": "r²SCAN", "starting_structure": "a calculated one from the Alexandria database"}, "ground_state": {"method": "r²SCAN", "program": "dft", "energy_above_hull_meV_per_atom": 102, "magnetic_order": "none"}, "notes_on_the_results": {"notes": ["The plasma frequency is 4.47 eV along b, 4.07 at 10° from [10−1] and 3.51 at 30° from the normal to the ab plane, with a root mean square of 4.04. On their own k-mesh, these sums have 0.68 states per eV and atom at the Fermi level.", "The resistivity times λ is 14.8 × 10⁻¹⁶ Ω m² along b, 17.0 at 15° from [10−1] and 21.7 at 29° from [101], with a harmonic mean of 17.4."]}, "run_times": {"this_property": ["r²SCAN single point with band energies, 10 runs (9 atoms, 192 k-points): from 8 s (bands at 112 k-points) to 42 s (bands at 2,665 k-points) on 16 vCPUs (AMD EPYC), summing to 3.5 min.", "BoltzTraP2, band interpolation and Boltzmann transport, 4 runs (9 atoms, 7 bands): from 6 s (112 irreducible k-points) to 18 s (1,897 irreducible k-points) on 4 vCPUs (AMD EPYC), summing to 39 s.", "BoltzTraP2, band interpolation and Boltzmann transport (9 atoms, 7 bands, 5,330 irreducible k-points): 68 s on 32 vCPUs (Intel Xeon).", "Together these used 94 vCPU-minutes."]}}